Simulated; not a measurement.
{"formula": "Fe2Co4GaSi", "space_group": "R-3m", "property": "magnetic moments under pressure", "method": {"name": "r²SCAN, from cells of slightly less and more volume with the shape and atoms relaxed, at 0 K", "program": "dft", "known_error": "In our tests of r²SCAN on three strongly magnetic metals, the net moment's fall with pressure was within 12% of the measured one in two of them, but three times too small in YFe₂, and in 29 crystals whose d ln m/d ln V was 1 or more, another meta-GGA found no magnetic order in half, and typically differed by a factor of two in the rest."}, "notes": ["The remaining notes are on the crystal's structure and ground state.", "r²SCAN can give a metal moments that are too large, or that the real one lacks, and can choose the wrong order."], "values": {"log_moment_slope_with_log_volume": 0.29, "hydrostatic_bulk_modulus_GPa": 221}, "structure": {"cell": {"a": 3.982, "c": 19.518}, "sites": [["Fe", "6c", 0, 0, 0.2505], ["Co", "6c", 0, 0, 0.1276], ["Co", "6c", 0, 0, 0.3779], ["Ga", "3a", 0, 0, 0], ["Si", "3b", 0, 0, 0.5]], "relaxed_in": "r²SCAN", "starting_structure": "a calculated one from the Materials Project"}, "ground_state": {"method": "r²SCAN", "program": "dft", "energy_above_hull_meV_per_atom": 0, "magnetic_order": "ferromagnetic"}, "notes_on_the_results": {"notes": ["With 2% less and more volume (steps of 0.02 in ln V), and the shape and atoms relaxed, in the same magnetic order, the pressure changes by +4.64 and −4.22 GPa, which is a bulk modulus of 221 GPa. Each 1% of volume changes a by 0.33% and c by 0.34%.", "The integral of the spin density's size, which is 1.57 μB per atom, changes by −0.58% when squeezed and by +0.59% when stretched, so d ln m/d ln V is 0.29. The net moment doesn't change."]}, "run_times": {"this_property": ["r²SCAN relaxation in a fixed cell, 5 runs (8 atoms, 1,323 k-points, spin-polarised): from 14 s (1 step) to 24 s (4 steps) on 16 vCPUs (AMD EPYC), summing to 99 s."]}}